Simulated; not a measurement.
{"material": "amorphous Si₈₀B₂₀ oxynitride with 72% N", "nominal_atomic_percent": {"B": 8.34, "N": 41.96, "O": 16.32, "Si": 33.37}, "how_its_cells_were_made": "The learned potential PET-MAD-S 1.6 cooled 6 melts of about 102 atoms (starting temperature 4000 to 4300 K) at 110 to 120 K/ps, with its pressure corrected to DFT's, to 45% of their starting temperature, and then to 300 K in a few ps. VASP, in r²SCAN+rVV10 without spin, then relaxed each glass's atoms and volume at 0 K. Springs kept the hot anions from pairing. So fast a quench leaves more disorder than a real glass has, and the composition may really crystallise or unmix.", "cell": "Number 1 of 6. One cell's values scatter about the glass's.", "atoms_in_the_cell": {"B": 9, "N": 43, "O": 17, "Si": 34}, "structure": {"method": "A learned potential's quench, last relaxed in r²SCAN+rVV10 by our DFT code.", "cubic_cell_side_angstrom": 10.608, "positions_angstrom": {"B": [[5.46, 9.83, 4.63], [5.37, 5.51, 6.06], [8.31, 9.04, 3.14], [0.88, 4.27, 1.66], [9.83, 5.61, 3.17], [0.33, 2.02, 5.83], [0.6, 1.62, 1.68], [3.93, 7.25, 1.8], [3.22, 3.59, 0.65]], "N": [[4.51, 6.59, 6.69], [6.07, 0.52, 4.05], [0.4, 5.48, 2.32], [6.26, 5.78, 4.92], [4.49, 3.64, 1.41], [10.52, 0.55, 2.42], [7.55, 10.16, 9.65], [2.75, 7.45, 2.61], [1.28, 2.47, 4.89], [4.92, 4.28, 6.8], [3.87, 1.79, 6.2], [7.38, 8.0, 3.35], [0.17, 3.0, 1.95], [3.98, 9.46, 7.42], [2.69, 9.33, 0.02], [0.01, 2.77, 7.01], [2.75, 0.63, 8.66], [6.54, 4.73, 10.42], [8.18, 6.13, 8.64], [5.08, 9.92, 9.76], [3.47, 2.68, 10.18], [1.51, 8.59, 8.47], [0.09, 7.81, 6.0], [5.9, 8.73, 5.5], [0.23, 8.34, 2.42], [6.94, 7.59, 0.29], [8.73, 4.65, 3.28], [8.6, 1.87, 3.74], [6.3, 1.97, 10.38], [1.61, 1.18, 0.71], [2.05, 4.42, 0.77], [8.1, 7.19, 6.11], [4.36, 0.75, 1.47], [1.37, 6.99, 0.19], [8.77, 3.34, 9.21], [6.32, 5.75, 2.26], [4.09, 6.27, 0.74], [9.84, 6.75, 4.03], [6.39, 8.1, 8.17], [10.34, 9.45, 10.55], [5.51, 1.3, 7.91], [9.27, 8.67, 8.16], [4.15, 9.83, 4.05]], "O": [[6.76, 2.45, 5.88], [10.3, 0.79, 5.5], [2.3, 10.14, 2.54], [2.15, 4.79, 6.79], [9.67, 0.73, 8.62], [9.25, 9.54, 4.15], [10.1, 5.12, 6.13], [8.48, 9.58, 1.91], [0.78, 2.6, 9.37], [9.06, 5.53, 0.17], [1.58, 8.94, 4.58], [3.69, 2.03, 3.61], [6.42, 3.31, 3.54], [5.0, 8.08, 2.11], [3.17, 5.55, 8.99], [0.21, 5.06, 8.55], [8.17, 2.91, 1.25]], "Si": [[6.97, 4.85, 3.58], [2.09, 1.77, 9.77], [9.19, 9.95, 9.32], [3.59, 5.31, 7.44], [6.41, 8.83, 9.74], [9.61, 6.56, 5.67], [5.37, 2.59, 6.73], [4.81, 2.16, 0.56], [10.13, 9.66, 1.62], [1.21, 8.57, 10.13], [7.47, 3.23, 10.43], [6.19, 0.61, 9.34], [9.75, 0.64, 3.97], [5.33, 5.06, 1.03], [2.8, 0.02, 1.13], [9.11, 3.11, 2.55], [6.48, 7.42, 1.98], [9.35, 5.0, 9.22], [0.22, 8.44, 7.5], [6.89, 7.45, 4.94], [3.39, 9.67, 9.1], [5.1, 8.25, 6.97], [1.16, 7.0, 1.92], [10.01, 2.3, 8.56], [7.96, 7.55, 7.75], [0.59, 4.4, 7.07], [2.83, 2.14, 4.94], [2.78, 8.95, 3.51], [3.97, 0.61, 7.43], [0.11, 8.24, 4.24], [4.55, 0.68, 3.18], [6.99, 1.97, 4.33], [2.61, 5.84, 10.51], [7.57, 6.11, 10.26]]}}, "density": {"method": "The volume that VASP's r²SCAN+rVV10 gave after the learned potential's quench.", "known_error": "It was 4% from the measured density (root mean square) in 45 oxide glasses and dense films.", "g_per_cm3": 2.68}, "thermal_conductivity": {"method": "Calculated by the harmonic theory of Allen and Feldman, in r²SCAN+rVV10 without spin, by our plane-wave PAW DFT code. That relaxed the cell's atoms again at its volume, to 0.003 eV/Å, and found its force constants by perturbation theory, at 500 eV and Γ. They were interpolated to 4×4×4 wavevectors, with the long-ranged forces of the Born charges. A mode's diffusivity sums its couplings to the others by the heat flux, and we gave that sum's delta function a Gaussian's standard deviation of 1.9 meV, which is four spacings of the lower half of the modes. The modes have Bose–Einstein statistics, and the structure is frozen at every temperature. Anharmonicity, the long free paths of sound waves, any electrons' heat and a film's interfaces are left out.", "known_error": "It usually reads low, and it failed its check on films. For about 55 bulk oxide glasses at room temperature, it gave a median 0.8 of the measured value, and 0.65 to 1.1 for eight in ten. About a quarter of those were measured as diffusivities, which we multiplied by our own heat capacities. For 19 oxide and nitride films the median was 0.8 too, but that range was 0.5 to 1.6, and it predicted the changes between one laboratory's films no better than assuming none. In–Zn and In–Ga–Zn oxides read 0.45 to 0.75, and no oxide of Hf or Zr could be checked. Other temperatures are nearly unchecked, and the cold values can be much lower still, as Si₃N₄'s was at 100 K.", "at_300_k_w_per_m_k": 1.18, "along_x_y_and_z_at_300_k_w_per_m_k": [1.18, 1.27, 1.09], "by_temperature_w_per_m_k": {"100 K": 0.426, "150 K": 0.688, "200 K": 0.896, "250 K": 1.06, "300 K": 1.18, "400 K": 1.35, "500 K": 1.46, "600 K": 1.53}}, "dielectric_response": {"method": "Perturbation theory in r²SCAN+rVV10 by our DFT code, on a shifted 2×2×2 mesh, with the ions' part from the harmonic modes at Γ. One soft mode can dominate that part in a cell.", "known_error": "These weren't themselves checked against measurements. In 356 oxide cells both constants were a median 2% above those of a method in VASP, whose static constant erred by about 25% against measured oxides. That one was 1.6 to 1.8 times too high for five of nine films with much La or Zr, and only 0.4 to 0.6 of the four highest measured constants, those of Nb₂O₅, SrTa₂O₆, LaLuO₃ and a bismuth borate.", "electronic_dielectric_constant": 3.4, "static_dielectric_constant": 6.98, "mean_born_charges_e": {"B": 2.09, "N": -2.25, "O": -1.88, "Si": 3.23}}, "run_times": ["r²SCAN+rVV10 relaxation, perturbation theory with a field and Allen–Feldman sums in our DFT code (103 atoms): 493 s on 16 vCPUs (AMD EPYC)."]}